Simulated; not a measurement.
{"formula": "C18H6Ca3O12", "space_group": "R-3", "property": "infrared spectrum", "method": {"name": "r²SCAN+rVV10, from the harmonic vibrations at Γ and the Born charges, with the response to a field in r²SCAN", "program": "dft", "known_error": "In our tests of r²SCAN on 200 measured infrared and Raman lines of 41 crystals, half of the frequencies were within 1.6% and nine in ten within 7%, soft ones worst, but no intensity was compared with a measurement."}, "notes": ["By symmetry, the optical modes are 19Ag + 19Eg, seen in Raman spectra alone; and 19Au + 19Eu, seen in infrared spectra alone.", "Only a few kinds of bond are examined in naming a mode's motion, so it may also stretch others.", "The lines are at their harmonic, transverse frequencies. Stability away from Γ wasn't calculated. Intensities are areas, averaged over directions and for a mole of the formula as it's written. A relative one has the largest as 100, and is null where symmetry forbids the line. Brackets give the direction of the field that is absorbed. Only the main shares of the kinetic energy are given.", "Harmonic stretches of bonds to H lie several per cent above the real ones.", "The remaining notes are on the crystal's structure and ground state.", "The gap in r²SCAN+rVV10 is typically 20 to 30% too narrow, by our tests."], "caution": "Some of these results are doubtful; see the notes after them.", "structure": {"cell": {"a": 8.981, "c": 18.837}, "sites": [["Ca", "3a", 0, 0, 0], ["Ca", "6c", 0, 0, 0.1757], ["H", "18f", 0.0162, 0.2832, 0.4117], ["C", "18f", 0.0037, 0.3559, 0.2471], ["C", "18f", 0.009, 0.1591, 0.409], ["C", "18f", 0.0091, 0.1597, 0.5906], ["O", "18f", 0.0005, 0.2182, 0.234], ["O", "18f", 0.0367, 0.8338, 0.0832]], "relaxed_in": "r²SCAN+rVV10", "starting_structure": "a measured one from the Crystallography Open Database"}, "values": {"infrared_active_lines": 38, "strongest_line_cm-1": 1371, "its_intensity_km_per_mol": 5856, "total_intensity_km_per_mol": 19380, "highest_polar_longitudinal_frequency_cm-1": 3173, "lines": [{"frequency_cm-1": 89, "symmetry": "Eg", "relative_intensity": null, "raman_active": true, "kinetic_energy": "O 59%, C 40%", "motion": "shifts C₉H₃O₆ groups"}, {"frequency_cm-1": 92, "symmetry": "Au (∥ c)", "relative_intensity": 0, "raman_active": false, "kinetic_energy": "C 42%, O 39%, Ca 18%"}, {"frequency_cm-1": 94, "symmetry": "Ag", "relative_intensity": null, "raman_active": true, "kinetic_energy": "O 67%, Ca 21%"}, {"frequency_cm-1": 97, "symmetry": "Eu (⊥ c)", "relative_intensity": 0, "raman_active": false, "kinetic_energy": "O 74%"}, {"frequency_cm-1": 120, "symmetry": "Ag", "relative_intensity": null, "raman_active": true, "kinetic_energy": "O 84%"}, {"frequency_cm-1": 122, "symmetry": "Au (∥ c)", "relative_intensity": 0, "raman_active": false, "kinetic_energy": "O 65%, C 34%", "motion": "bends C₉H₃O₆ groups"}, {"frequency_cm-1": 124, "symmetry": "Eg", "relative_intensity": null, "raman_active": true, "kinetic_energy": "O 50%, C 35%"}, {"frequency_cm-1": 139, "symmetry": "Eu (⊥ c)", "relative_intensity": 0, "raman_active": false, "kinetic_energy": "O 51%, Ca 37%"}, {"frequency_cm-1": 150, "symmetry": "Ag", "relative_intensity": null, "raman_active": true, "kinetic_energy": "C 89%", "motion": "bends C₉H₃O₆ groups"}, {"frequency_cm-1": 166, "symmetry": "Eg", "relative_intensity": null, "raman_active": true, "kinetic_energy": "O 67%, C 19%", "motion": "bends C₉H₃O₆ groups"}, {"frequency_cm-1": 168, "symmetry": "Eu (⊥ c)", "relative_intensity": 0, "raman_active": false, "kinetic_energy": "O 73%, C 19%", "motion": "bends C₉H₃O₆ groups"}, {"frequency_cm-1": 188, "symmetry": "Eg", "relative_intensity": null, "raman_active": true, "kinetic_energy": "O 50%, C 43%", "motion": "bends C₉H₃O₆ groups"}, {"frequency_cm-1": 189, "symmetry": "Au (∥ c)", "relative_intensity": 0, "raman_active": false, "kinetic_energy": "O 86%", "motion": "bends C₉H₃O₆ groups"}, {"frequency_cm-1": 220, "symmetry": "Eu (⊥ c)", "relative_intensity": 0, "raman_active": false, "kinetic_energy": "C 66%", "motion": "bends C₉H₃O₆ groups"}, {"frequency_cm-1": 222, "symmetry": "Eg", "relative_intensity": null, "raman_active": true, "kinetic_energy": "O 48%, C 28%, Ca 19%", "motion": "bends C₉H₃O₆ groups"}, {"frequency_cm-1": 226, "symmetry": "Ag", "relative_intensity": null, "raman_active": true, "kinetic_energy": "O 51%, Ca 44%"}, {"frequency_cm-1": 251, "symmetry": "Eg", "relative_intensity": null, "raman_active": true, "kinetic_energy": "Ca 49%, O 41%"}, {"frequency_cm-1": 257, "symmetry": "Eu (⊥ c)", "relative_intensity": 8, "raman_active": false, "kinetic_energy": "Ca 46%, O 40%"}, {"frequency_cm-1": 260, "symmetry": "Au (∥ c)", "relative_intensity": 7, "raman_active": false, "kinetic_energy": "Ca 60%, O 34%"}, {"frequency_cm-1": 274, "symmetry": "Eu (⊥ c)", "relative_intensity": 21, "raman_active": false, "kinetic_energy": "Ca 55%, O 34%"}, {"frequency_cm-1": 284, "symmetry": "Ag", "relative_intensity": null, "raman_active": true, "kinetic_energy": "O 67%, Ca 26%", "motion": "bends C₉H₃O₆ groups"}, {"frequency_cm-1": 319, "symmetry": "Au (∥ c)", "relative_intensity": 1, "raman_active": false, "kinetic_energy": "Ca 47%, O 36%, C 15%"}, {"frequency_cm-1": 339, "symmetry": "Au (∥ c)", "relative_intensity": 4, "raman_active": false, "kinetic_energy": "O 44%, C 38%", "motion": "bends C₉H₃O₆ groups"}, {"frequency_cm-1": 339, "symmetry": "Ag", "relative_intensity": null, "raman_active": true, "kinetic_energy": "C 46%, O 43%", "motion": "bends C₉H₃O₆ groups"}, {"frequency_cm-1": 369, "symmetry": "Ag", "relative_intensity": null, "raman_active": true, "kinetic_energy": "O 78%, C 21%", "motion": "bends C₉H₃O₆ groups"}, {"frequency_cm-1": 381, "symmetry": "Au (∥ c)", "relative_intensity": 0, "raman_active": false, "kinetic_energy": "O 59%, Ca 26%", "motion": "bends C₉H₃O₆ groups"}, {"frequency_cm-1": 399, "symmetry": "Eu (⊥ c)", "relative_intensity": 0, "raman_active": false, "kinetic_energy": "O 55%, C 38%", "motion": "bends C₉H₃O₆ groups"}, {"frequency_cm-1": 402, "symmetry": "Eg", "relative_intensity": null, "raman_active": true, "kinetic_energy": "O 56%, C 37%", "motion": "bends C₉H₃O₆ groups"}, {"frequency_cm-1": 470, "symmetry": "Eu (⊥ c)", "relative_intensity": 1, "raman_active": false, "kinetic_energy": "C 78%", "motion": "bends C₉H₃O₆ groups"}, {"frequency_cm-1": 473, "symmetry": "Eg", "relative_intensity": null, "raman_active": true, "kinetic_energy": "C 78%", "motion": "bends C₉H₃O₆ groups"}, {"frequency_cm-1": 548, "symmetry": "Eu (⊥ c)", "relative_intensity": 9, "raman_active": false, "kinetic_energy": "O 52%, C 43%", "motion": "bends C₉H₃O₆ groups"}, {"frequency_cm-1": 548, "symmetry": "Eg", "relative_intensity": null, "raman_active": true, "kinetic_energy": "O 52%, C 44%", "motion": "bends C₉H₃O₆ groups"}, {"frequency_cm-1": 628, "symmetry": "Ag", "relative_intensity": null, "raman_active": true, "kinetic_energy": "C 53%, O 36%", "motion": "bends C₉H₃O₆ groups"}, {"frequency_cm-1": 631, "symmetry": "Au (∥ c)", "relative_intensity": 0, "raman_active": false, "kinetic_energy": "C 52%, O 37%", "motion": "bends C₉H₃O₆ groups"}, {"frequency_cm-1": 685, "symmetry": "Ag", "relative_intensity": null, "raman_active": true, "kinetic_energy": "C 72%, H 22%", "motion": "bends C₉H₃O₆ groups"}, {"frequency_cm-1": 691, "symmetry": "Au (∥ c)", "relative_intensity": 0, "raman_active": false, "kinetic_energy": "C 73%, H 22%", "motion": "bends C₉H₃O₆ groups"}, {"frequency_cm-1": 716, "symmetry": "Eu (⊥ c)", "relative_intensity": 8, "raman_active": false, "kinetic_energy": "C 57%, O 42%", "motion": "bends C₉H₃O₆ groups"}, {"frequency_cm-1": 720, "symmetry": "Eg", "relative_intensity": null, "raman_active": true, "kinetic_energy": "C 57%, O 42%", "motion": "bends C₉H₃O₆ groups"}, {"frequency_cm-1": 764, "symmetry": "Au (∥ c)", "relative_intensity": 6, "raman_active": false, "kinetic_energy": "C 67%, H 22%", "motion": "bends C₉H₃O₆ groups"}, {"frequency_cm-1": 784, "symmetry": "Ag", "relative_intensity": null, "raman_active": true, "kinetic_energy": "C 66%, H 20%", "motion": "bends C₉H₃O₆ groups"}, {"frequency_cm-1": 812, "symmetry": "Au (∥ c)", "relative_intensity": 0, "raman_active": false, "kinetic_energy": "O 61%, C 38%", "motion": "bends C₉H₃O₆ groups"}, {"frequency_cm-1": 813, "symmetry": "Ag", "relative_intensity": null, "raman_active": true, "kinetic_energy": "O 61%, C 38%", "motion": "bends C₉H₃O₆ groups"}, {"frequency_cm-1": 816, "symmetry": "Eg", "relative_intensity": null, "raman_active": true, "kinetic_energy": "C 84%", "motion": "bends C₉H₃O₆ groups"}, {"frequency_cm-1": 819, "symmetry": "Eu (⊥ c)", "relative_intensity": 0, "raman_active": false, "kinetic_energy": "C 85%", "motion": "bends C₉H₃O₆ groups"}, {"frequency_cm-1": 952, "symmetry": "Eu (⊥ c)", "relative_intensity": 0, "raman_active": false, "kinetic_energy": "C 58%, O 37%", "motion": "stretches C–C"}, {"frequency_cm-1": 952, "symmetry": "Eg", "relative_intensity": null, "raman_active": true, "kinetic_energy": "C 58%, O 37%", "motion": "stretches C–C"}, {"frequency_cm-1": 966, "symmetry": "Ag", "relative_intensity": null, "raman_active": true, "kinetic_energy": "H 54%, C 45%", "motion": "bends C₉H₃O₆ groups"}, {"frequency_cm-1": 970, "symmetry": "Au (∥ c)", "relative_intensity": 0, "raman_active": false, "kinetic_energy": "H 53%, C 46%", "motion": "bends C₉H₃O₆ groups"}, {"frequency_cm-1": 987, "symmetry": "Eu (⊥ c)", "relative_intensity": 0, "raman_active": false, "kinetic_energy": "H 69%, C 30%", "motion": "bends C₉H₃O₆ groups"}, {"frequency_cm-1": 988, "symmetry": "Eg", "relative_intensity": null, "raman_active": true, "kinetic_energy": "H 69%, C 31%", "motion": "bends C₉H₃O₆ groups"}, {"frequency_cm-1": 1014, "symmetry": "Ag", "relative_intensity": null, "raman_active": true, "kinetic_energy": "C 91%", "motion": "stretches C–C"}, {"frequency_cm-1": 1014, "symmetry": "Au (∥ c)", "relative_intensity": 0, "raman_active": false, "kinetic_energy": "C 91%", "motion": "stretches C–C"}, {"frequency_cm-1": 1126, "symmetry": "Eu (⊥ c)", "relative_intensity": 5, "raman_active": false, "kinetic_energy": "H 68%, C 26%", "motion": "bends C₉H₃O₆ groups"}, {"frequency_cm-1": 1126, "symmetry": "Eg", "relative_intensity": null, "raman_active": true, "kinetic_energy": "H 68%, C 26%", "motion": "bends C₉H₃O₆ groups"}, {"frequency_cm-1": 1236, "symmetry": "Au (∥ c)", "relative_intensity": 0, "raman_active": false, "kinetic_energy": "C 74%, O 26%", "motion": "stretches C–C"}, {"frequency_cm-1": 1240, "symmetry": "Ag", "relative_intensity": null, "raman_active": true, "kinetic_energy": "C 76%, O 24%", "motion": "stretches C–C"}, {"frequency_cm-1": 1258, "symmetry": "Ag", "relative_intensity": null, "raman_active": true, "kinetic_energy": "H 80%, C 20%", "motion": "bends C₉H₃O₆ groups"}, {"frequency_cm-1": 1258, "symmetry": "Au (∥ c)", "relative_intensity": 0, "raman_active": false, "kinetic_energy": "H 80%, C 20%", "motion": "bends C₉H₃O₆ groups"}, {"frequency_cm-1": 1370, "symmetry": "Eg", "relative_intensity": null, "raman_active": true, "kinetic_energy": "C 60%, O 37%", "motion": "stretches C–O"}, {"frequency_cm-1": 1371, "symmetry": "Eu (⊥ c)", "relative_intensity": 100, "raman_active": false, "kinetic_energy": "C 60%, O 37%", "motion": "stretches C–O"}, {"frequency_cm-1": 1379, "symmetry": "Ag", "relative_intensity": null, "raman_active": true, "kinetic_energy": "C 97%", "motion": "stretches C–C antisymmetrically"}, {"frequency_cm-1": 1385, "symmetry": "Au (∥ c)", "relative_intensity": 0, "raman_active": false, "kinetic_energy": "C 97%", "motion": "stretches C–C antisymmetrically"}, {"frequency_cm-1": 1435, "symmetry": "Au (∥ c)", "relative_intensity": 0, "raman_active": false, "kinetic_energy": "C 72%, O 28%", "motion": "stretches C–O symmetrically"}, {"frequency_cm-1": 1450, "symmetry": "Eu (⊥ c)", "relative_intensity": 22, "raman_active": false, "kinetic_energy": "C 80%, H 16%", "motion": "stretches C–C"}, {"frequency_cm-1": 1451, "symmetry": "Eg", "relative_intensity": null, "raman_active": true, "kinetic_energy": "C 80%, H 16%", "motion": "stretches C–C"}, {"frequency_cm-1": 1461, "symmetry": "Ag", "relative_intensity": null, "raman_active": true, "kinetic_energy": "C 69%, O 31%", "motion": "stretches C–O symmetrically"}, {"frequency_cm-1": 1581, "symmetry": "Eu (⊥ c)", "relative_intensity": 94, "raman_active": false, "kinetic_energy": "C 73%, O 24%", "motion": "stretches C–O antisymmetrically"}, {"frequency_cm-1": 1584, "symmetry": "Eg", "relative_intensity": null, "raman_active": true, "kinetic_energy": "C 74%, O 23%", "motion": "stretches C–O antisymmetrically"}, {"frequency_cm-1": 1616, "symmetry": "Ag", "relative_intensity": null, "raman_active": true, "kinetic_energy": "C 70%, O 30%", "motion": "stretches C–O antisymmetrically"}, {"frequency_cm-1": 1627, "symmetry": "Eu (⊥ c)", "relative_intensity": 33, "raman_active": false, "kinetic_energy": "C 91%", "motion": "stretches C–C antisymmetrically"}, {"frequency_cm-1": 1630, "symmetry": "Eg", "relative_intensity": null, "raman_active": true, "kinetic_energy": "C 89%", "motion": "stretches C–C antisymmetrically"}, {"frequency_cm-1": 1658, "symmetry": "Au (∥ c)", "relative_intensity": 4, "raman_active": false, "kinetic_energy": "C 69%, O 31%", "motion": "stretches C–O antisymmetrically"}, {"frequency_cm-1": 3173, "symmetry": "Ag", "relative_intensity": null, "raman_active": true, "kinetic_energy": "H 92%", "motion": "stretches C–H"}, {"frequency_cm-1": 3173, "symmetry": "Au (∥ c)", "relative_intensity": 0, "raman_active": false, "kinetic_energy": "H 92%", "motion": "stretches C–H"}, {"frequency_cm-1": 3173, "symmetry": "Eu (⊥ c)", "relative_intensity": 0, "raman_active": false, "kinetic_energy": "H 92%", "motion": "stretches C–H"}, {"frequency_cm-1": 3173, "symmetry": "Eg", "relative_intensity": null, "raman_active": true, "kinetic_energy": "H 92%", "motion": "stretches C–H"}]}, "ground_state": {"method": "r²SCAN+rVV10", "program": "dft", "energy_above_hull_meV_per_atom": 171, "magnetic_order": "none"}, "notes_on_the_results": {"notes": ["The second strongest line, at 1581 cm⁻¹, is 94% as strong as the strongest, so a small error could make them change places.", "The Born charges, as means over directions and each element's atoms, are 2.85 for Ca, 0.15 for H, 0.57 for C and −1.65 for O. A line's dipole needn't follow from the mean Born charges, since their principal values run from −0.81 to 3.05 for C and from −3.08 to −0.67 for O."]}, "run_times": {"this_property": ["r²SCAN+rVV10 finite-difference Γ-point phonons with their ground state (39 atoms, 3×3×3 k-mesh): 6.8 min on 16 vCPUs (Intel Xeon).", "r²SCAN DFPT permittivity and Born charges with their ground state (39 atoms, 3×3×3 k-mesh, further k-points of its own for the field's response): 27 s on 16 vCPUs (Intel Xeon).", "Together these used 1.9 vCPU-hours."]}}